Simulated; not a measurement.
{"formula": "InO(OH)", "space_group": "Pmn2_1", "property": "Seebeck coefficient against doping and temperature", "of": {"carriers": "holes"}, "method": {"name": "Boltzmann equation at a constant relaxation time, on r²SCAN's bands with spin–orbit coupling", "program": "The DFT code and BoltzTraP2 26.3.1", "known_error": "In our only tests with gaps over 1 eV in r²SCAN, on three oxides and TiCoSb, whose gaps reach 2.2 eV, it fell short of all 14 measured coefficients, typically by a third."}, "notes": ["BoltzTraP2 interpolated the bands from 290 k-points that symmetry leaves distinct, and misses further points near the edges by about 1 meV.", "Each mass is that of one parabolic band with as many holes and the same conductivity or Seebeck coefficient.", "The values without an axis are for grains of all orientations side by side.", "While one sign of carrier conducts, the coefficient depends on how the relaxation time changes with energy, and not on its length. The second set of values has scattering in proportion to the density of states, which in doped crystals missed measurements by more, nearly always falling short, and sometimes had the wrong sign.", "Doping only moves the Fermi level in the static crystal's bands, which is crude at 10²¹ per cm³. Phonon drag and polarons are left out, and whether the crystal can be so doped or so heated isn't calculated.", "The remaining notes are on the crystal's structure and ground state.", "The gap in r²SCAN is typically 20 to 30% too narrow, by our tests."], "caution": "Some of these results are doubtful; see the notes after them.", "structure": {"cell": {"a": 3.294, "b": 4.604, "c": 5.294}, "sites": [["In", "2a", 0, 0.2261, 0], ["O", "2a", 0, 0.0217, 0.3614], ["O", "2a", 0, 0.4842, 0.6377], ["H", "2a", 0, 0.3065, 0.5227]], "relaxed_in": "r²SCAN", "starting_structure": "a measured one from the Crystallography Open Database"}, "values": {"net_doping_per_cm3": [1e+18, 1e+19, 1e+20, 1e+21], "seebeck_coefficient_microvolt_per_K": {"300 K": [696, 499, 308, 160], "600 K": [852, 654, 457, 271], "900 K": [912, 714, 516, 321]}, "seebeck_coefficient_with_scattering_by_density_of_states_microvolt_per_K": {"300 K": [592, 394, 204, 55], "600 K": [728, 530, 334, 153], "900 K": [815, 617, 420, 231]}, "seebeck_coefficient_by_axis_microvolt_per_K": {"a": {"300 K": [750, 552, 359, 196], "600 K": [877, 679, 481, 288], "900 K": [919, 721, 523, 326]}, "b": {"300 K": [751, 554, 360, 195], "600 K": [902, 703, 506, 315], "900 K": [951, 752, 554, 357]}, "c": {"300 K": [667, 470, 278, 130], "600 K": [815, 617, 420, 237], "900 K": [883, 685, 487, 293]}}, "conductivity_over_relaxation_time_1e18_per_ohm_m_s": {"300 K": [0.01, 0.1, 0.97, 7.9], "600 K": [0.0067, 0.067, 0.67, 6.3], "900 K": [0.0053, 0.053, 0.53, 5.2]}, "conductivity_over_relaxation_time_by_axis_1e18_per_ohm_m_s": {"a": {"300 K": [0.0063, 0.063, 0.63, 6.5], "600 K": [0.0059, 0.059, 0.59, 5.9], "900 K": [0.005, 0.05, 0.5, 5.0]}, "b": {"300 K": [0.0042, 0.042, 0.43, 4.4], "600 K": [0.0043, 0.043, 0.43, 4.3], "900 K": [0.0042, 0.042, 0.42, 4.2]}, "c": {"300 K": [0.02, 0.2, 1.9, 13], "600 K": [0.01, 0.099, 0.98, 8.7], "900 K": [0.0067, 0.067, 0.66, 6.3]}}, "fermi_level_below_the_valence_band_top_eV": {"300 K": [-0.14, -0.08, -0.02, 0.06], "600 K": [-0.37, -0.25, -0.13, 0.0], "900 K": [-0.62, -0.44, -0.26, -0.08]}, "conductivity_mass_in_electron_masses": {"300 K": [2.8, 2.8, 2.9, 3.6], "600 K": [4.2, 4.2, 4.2, 4.5], "900 K": [5.3, 5.3, 5.3, 5.5]}, "seebeck_mass_in_electron_masses": {"300 K": [4.8, 4.8, 5.0, 6.7], "600 K": [8.0, 8.0, 8.1, 8.7], "900 K": [8.5, 8.6, 8.6, 8.7]}, "highest_power_factor_over_relaxation_time_1e10_W_per_m_K2_s": {"300 K": 20, "600 K": 46, "900 K": 53}, "doping_at_that_power_factor_per_cm3": {"300 K": 1e+21, "600 K": 1e+21, "900 K": 1e+21}, "seebeck_coefficient_at_that_power_factor_microvolt_per_K": {"300 K": 160, "600 K": 271, "900 K": 321}, "gap_of_these_bands_eV": 2.55}, "ground_state": {"method": "r²SCAN", "program": "dft", "energy_above_hull_meV_per_atom": 0, "magnetic_order": "none"}, "notes_on_the_results": {"notes": ["The bands have a gap of 2.55 eV, against a gap of 2.55 eV without spin–orbit coupling.", "Within 0.3 eV of their top, the valence bands have maxima at Γ (one valley), at Γ (one valley, 0.10 eV lower), at the zone-boundary point k = (0, 0, 0.5) (one valley, 0.14 eV lower), at the zone-boundary point k = (0.5, 0, 0.5) (one valley, 0.15 eV lower) and further off at other points. Here k is in the reciprocal axes of the conventional cell. Valleys with a barrier of under 15 meV between them count as one.", "The highest power factor is sought among the dopings of 10¹⁷ to 10²¹ per cm³ that give the coefficient the carriers' own sign, and leave the Fermi level within 0.5 eV of the gap. At 300, 600 and 900 K it is still rising at one of those limits."]}, "run_times": {"this_property": ["r²SCAN+SOC single point with band energies, 3 runs (8 atoms, 120 k-points): from 9 s (bands at 47 k-points) to 18 s (bands at 96 k-points) on 16 vCPUs (Intel Xeon), summing to 44 s.", "BoltzTraP2, band interpolation and Boltzmann transport (8 atoms, 12 bands, 290 irreducible k-points): 11 s on 4 vCPUs (AMD EPYC).", "BoltzTraP2, band interpolation and search for valleys (8 atoms, 12 bands, 290 irreducible k-points): 7 s on 4 vCPUs (AMD EPYC).", "Together these used 13 vCPU-minutes."]}}